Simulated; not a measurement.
{"formula": "Hf3V8W", "space_group": "P3m1", "property": "relaxed structure and formation energy", "method": {"name": "r²SCAN", "program": "dft", "known_error": "On alloys and other crystals with few anions or none in our tests, it missed measured formation enthalpies by 0.05 eV per atom and volumes by 1.5% on average. Its competing phases and elements may have used any of our builds. Put on one zero, their energies agreed within 0.13 meV per atom in nine of ten, but about one magnetic run in fifty ended in another state."}, "notes": ["A learned potential took the relaxation's first steps, and DFT finished it. No distortion of lower symmetry was looked for, except any that an order of spins or orbitals brings, so the crystal may be unstable against one.", "The values with spin–orbit coupling rest on a further run, with no atom moved. All the others leave it out.", "The hull is built from a list of measured and predicted phases of these elements, in the same method. Most of those were relaxed by a learned potential and then loosely by DFT, which in a few left the potential's cell as it was.", "In our tests the cohesive energies of 22 transition metals missed by 0.4 eV per atom on average, and a compound carries its elements' errors in proportion.", "The states at the Fermi level are averaged over about 0.1 eV.", "A label such as Hf1 counts that element's sites, in the structure's order.", "The formation energy is relative to hcp Hf, bcc V and bcc W.", "Our list of phases has no other structure of this formula, so none was compared."], "values": {"formation_energy_eV_per_atom": 0.008, "energy_above_hull_meV_per_atom": 33, "cohesive_energy_eV_per_atom": 5.36, "band_gap_eV": 0.0, "states_at_fermi_level_per_eV_per_atom": 1.53, "unenhanced_sommerfeld_coefficient_mJ_per_K2_per_mol_of_atoms": 3.61, "density_g_per_cm3": 10.04, "volume_Å3_per_atom": 15.52, "magnetic_order": "none", "formation_energy_with_spin_orbit_eV_per_atom": 0.003, "band_gap_with_spin_orbit_eV": 0.0, "states_at_fermi_level_with_spin_orbit_per_eV_per_atom": 1.39, "dimensions_of_bonding": 3, "is_polar": true, "nearest_neighbours_Å": {"V–V": 2.49, "V–W": 2.87, "Hf–V": 2.88}, "neighbours": {"Hf1": "12 V (3 at 2.88, 6 at 2.97 and 3 at 2.99 Å), 3 W at 3.11 Å and 1 Hf at 3.12 Å", "Hf2": "12 V (6 at 3.00 and 6 at 3.02 Å) and 4 Hf (1 at 3.12 and 3 at 3.15 Å)", "Hf3": "12 V (6 at 2.98, 3 at 3.01 and 3 at 3.06 Å), 1 W at 3.04 Å and 3 Hf at 3.15 Å", "V1": "6 V (3 at 2.58 and 3 at 2.61 Å) and 6 Hf (3 at 3.00 and 3 at 3.01 Å) [icosahedron]", "V2": "6 V (3 at 2.49 and 3 at 2.51 Å), 3 W at 2.99 Å and 3 Hf at 2.99 Å [icosahedron]", "V3": "6 V (2 at 2.50, 1 at 2.51 and 3 at 2.61 Å), 1 W at 2.87 Å and 5 Hf (2 at 2.97, 2 at 3.02 and 1 at 3.06 Å) [icosahedron]", "V4": "6 V at 2.49 to 2.60 Å, 4 Hf (1 at 2.88, 2 at 2.98 and 1 at 3.00 Å) and 2 W at 2.97 Å [icosahedron]", "W": "12 V (3 at 2.87, 6 at 2.97 and 3 at 2.99 Å) and 4 Hf (1 at 3.04 and 3 at 3.11 Å)"}, "energy_above_that_mixture_meV_per_atom": 33}, "structure": {"cell": {"a": 5.114, "c": 8.226}, "sites": [["Hf", "1a", 0, 0, 0], ["Hf", "1a", 0, 0, 0.3789], ["Hf", "1b", "1/3", "2/3", 0.5111], ["V", "1c", "2/3", "1/3", 0.4423], ["V", "1c", "2/3", "1/3", 0.9398], ["V", "3d", 0.4962, 0.5038, 0.183], ["V", "3d", 0.8359, 0.1641, 0.6975], ["W", "1b", "1/3", "2/3", 0.8808]], "relaxed_in": "r²SCAN", "before_relaxation": {"source": "a calculated one from the Alexandria database", "space_group": "P3m1", "cell": {"a": 5.129, "c": 8.285}, "sites": [["Hf", "1a", 0, 0, 0], ["Hf", "1a", 0, 0, 0.3785], ["Hf", "1b", "1/3", "2/3", 0.511], ["V", "1c", "2/3", "1/3", 0.4423], ["V", "1c", "2/3", "1/3", 0.9397], ["V", "3d", 0.4961, 0.5039, 0.184], ["V", "3d", 0.8361, 0.1639, 0.6969], ["W", "1b", "1/3", "2/3", 0.8796]]}}, "notes_on_the_results": {"notes": ["No lower state came from starting with parallel or opposed spins."]}, "run_times": {"relaxation_and_ground_state": ["The learned potential PET-OMat, first guess at the structure, which DFT may not use (12 atoms): 8 s on 4 vCPUs (AMD EPYC).", "r²SCAN single point, 12 runs (12 atoms): from 24 s (288 k-points, light settings) to 2.3 min (240 k-points, spin-polarised, light settings) on 4 vCPUs (Intel Xeon), summing to 17 min.", "r²SCAN single point, 5 runs (spin-polarised, light settings): from 37 s (12 atoms, 240 k-points) to 2.0 min (24 atoms, 144 k-points) on 16 vCPUs, summing to 6.5 min.", "r²SCAN relaxation (12 atoms, 243 k-points, 5 steps): 11 s on 16 vCPUs (AMD EPYC).", "r²SCAN single point with band energies (12 atoms, 288 k-points, bands at 173 k-points): 17 s on 16 vCPUs (AMD EPYC).", "r²SCAN single point with density of states (12 atoms, 144 k-points, 1,152-point k-mesh for the density of states): 20 s on 16 vCPUs (AMD EPYC).", "r²SCAN+SOC single point with density of states (12 atoms, 144 k-points, 1,152-point k-mesh for the density of states): 34 s on 16 vCPUs (AMD EPYC).", "Together these used 3.2 vCPU-hours."]}}